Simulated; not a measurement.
{"formula": "CsNdTe2", "space_group": "R-3m", "property": "phonon spectrum", "method": {"name": "harmonic phonons by finite displacements in r²SCAN+rVV10", "program": "Our DFT code for the forces and phonopy 4.13 for the interpolation, with our own scripts for the force constants and sums", "known_error": "In our tests of r²SCAN on insulators without moments, the highest optical frequency at Γ, without any longitudinal shift, was typically 1.3% from the measured one (91 crystals) and the entropy at 298 K 1.2% (62), with nine in ten within about 6 and 4%, but one soft polar mode was 30% too low."}, "notes": ["The force constants are from frozen waves at 8 distinct wavevectors, on a superlattice that is at least 18 Å across.", "The LO–TO splitting is from Born charges and ε∞ found by perturbation theory in our DFT code with r²SCAN.", "The optical frequencies at Γ are without the shift of the longitudinal modes.", "The sums over the modes are given whether or not the crystal survives to each temperature, and leave out anharmonicity and thermal expansion.", "The sums also lack the part of the 4f electrons that are held in the core.", "An instability between the calculated wavevectors could be missed, as could a weak one to a uniform strain.", "The Debye temperature is that of a Debye spectrum with the same mean frequency, and can lie far from the usual one, which rests on the sound waves.", "The dispersion's lines are in the reciprocal axes of the conventional cell, and run from Γ up to the wave that doubles the primitive cell. A point with * is interpolated, which is least sure for the lowest branches, and can make a real mode imaginary. At ζ = 0 the longitudinal modes have their shift for that direction.", "Wavevectors q are in the reciprocal axes of the conventional cell.", "Our tests of these vibrations against measurement had no crystal with a partly filled 4f shell in the core.", "The values leave out spin–orbit coupling.", "The remaining notes are on the crystal's structure and ground state.", "Nd is calculated as trivalent, with its 4f electrons held in the core, so their moment and levels are left out. Its PAW file is pslibrary's, regenerated with an added f projector that was set by agreement with VASP.", "The gap in r²SCAN+rVV10 is typically 20 to 30% too narrow, by our tests.", "With spin–orbit coupling a gap in r²SCAN+rVV10 is usually too narrow, so it needn't be nearer the real one than the gap without.", "The ground state's values with spin–orbit coupling are our DFT code's without it, plus the changes that VASP finds in r²SCAN, since our DFT code can't add it with our PAW files that hold 4f electrons in the core."], "caution": "The crystal's structure or ground state is in some doubt; see the notes after the results.", "values": {"has_imaginary_modes": false, "highest_frequency_cm-1": 160, "optical_frequencies_at_gamma_cm-1": [54, 54, 82, 92, 92, 102, 102, 116, 146], "highest_longitudinal_frequency_at_gamma_cm-1": 160, "frequencies_at_zone_boundary_cm-1": {"q = (0, 0, 3/2)": [28, 28, 44, 44, 48, 70, 94, 94, 102, 102, 125, 159], "q = (0, 1/2, 1)": [39, 40, 57, 62, 68, 90, 90, 97, 104, 112, 113, 140], "q = (1/2, 0, 1/2)": [46, 55, 56, 57, 62, 82, 93, 100, 103, 111, 115, 142]}, "dispersion_cm-1": {"(ζ, 0, 0)": {"ζ = 0": [0, 0, 0, 54, 54, 82, 92, 92, 102, 116, 146, 153], "ζ = 3/8*": [45, 48, 52, 58, 63, 81, 93, 100, 103, 112, 114, 145], "ζ = 3/4": [27, 29, 47, 57, 69, 79, 91, 100, 104, 112, 128, 141], "ζ = 9/8*": [25, 34, 44, 45, 53, 74, 93, 95, 103, 115, 129, 151], "ζ = 3/2": [39, 40, 57, 62, 68, 90, 90, 97, 104, 112, 113, 140]}, "(ζ, ζ, 0)": {"ζ = 0": [0, 0, 0, 54, 54, 82, 92, 92, 102, 116, 146, 153], "ζ = 1/6*": [30, 50, 52, 54, 67, 72, 93, 97, 109, 112, 126, 143], "ζ = 1/4": [39, 50, 53, 63, 75, 84, 94, 94, 110, 110, 121, 133], "ζ = 1/3*": [48, 51, 58, 60, 81, 82, 94, 95, 108, 111, 126, 126], "ζ = 1/2": [39, 40, 57, 62, 68, 90, 90, 97, 104, 112, 113, 140]}, "(0, 0, ζ)": {"ζ = 0": [0, 0, 0, 54, 54, 92, 92, 97, 102, 102, 116, 160], "ζ = 3/8*": [9, 9, 15, 53, 53, 92, 92, 94, 102, 102, 118, 160], "ζ = 3/4*": [18, 18, 29, 50, 50, 86, 93, 93, 102, 102, 122, 160], "ζ = 9/8*": [25, 25, 41, 46, 46, 76, 93, 93, 102, 102, 124, 159], "ζ = 3/2": [28, 28, 44, 44, 48, 70, 94, 94, 102, 102, 125, 159]}}, "density_of_states": {"bin_width_cm-1": 10, "percent_of_modes": [0, 0, 2, 5, 10, 14, 8, 5, 5, 16, 9, 13, 4, 5, 4, 1]}, "mean_frequency_cm-1": 84, "mean_frequency_by_element_cm-1": {"Cs": 58, "Nd": 96, "Te": 91}, "debye_temperature_of_the_mean_frequency_K": 161, "widest_gap_cm-1": 0, "zero_point_energy_meV_per_atom": 15.6, "vibrational_free_energy_meV_per_atom": {"50 K": 14, "100 K": 4, "200 K": -30, "298 K": -76, "600 K": -262, "1000 K": -569}, "vibrational_entropy_J_per_K_mol_atoms": {"50 K": 10.8, "100 K": 24.1, "200 K": 40.2, "298 K": 49.9, "600 K": 67.2, "1000 K": 79.9}, "isochoric_heat_capacity_J_per_K_mol_atoms": {"50 K": 15.7, "100 K": 21.9, "200 K": 24.1, "298 K": 24.6, "600 K": 24.8, "1000 K": 24.9}, "isochoric_specific_heat_at_298_K_J_per_g_K": 0.185, "mean_on_site_force_constant_N_per_m": {"Cs": 28, "Nd": 90, "Te": 68}, "rms_displacement_along_one_axis_at_298_K_Å": {"Cs": 0.148, "Nd": 0.11, "Te": 0.112}, "rms_displacement_along_one_axis_at_0_K_Å": {"Cs": 0.049, "Nd": 0.039, "Te": 0.041}, "rms_displacement_by_axis_at_298_K_Å": {"Cs": {"c": 0.13, "perpendicular to c": 0.157}, "Nd": {"c": 0.118, "perpendicular to c": 0.106}, "Te": {"c": 0.111, "perpendicular to c": 0.113}}}, "structure": {"cell": {"a": 4.624, "c": 26.644}, "sites": [["Cs", "3a", 0, 0, 0], ["Nd", "3b", 0, 0, 0.5], ["Te", "6c", 0, 0, 0.2324]], "relaxed_in": "r²SCAN+rVV10", "starting_structure": "a measured one from the Crystallography Open Database"}, "ground_state": {"method": "r²SCAN+rVV10", "program": "our DFT code", "energy_above_hull_meV_per_atom": 0, "magnetic_order_without_4f_moments": "none"}, "notes_on_the_results": {"notes": ["The zone's boundary is listed only where a wave doubles the cell. The softest mode there has 58% of its kinetic energy on Te and 42% on Nd, and moves the atoms mostly perpendicular to c. Nd moves furthest.", "The spectrum has no gap wider than 6 cm⁻¹.", "The remaining notes are on the crystal's structure and ground state.", "The ground state's band edges weren't searched for again with spin–orbit coupling, so its gap with that may be too wide."]}, "run_times": {"this_property": ["Our DFT code, r²SCAN+rVV10 single point, 7 runs (4 atoms, 256 k-points): 10 to 32 s each on 4 vCPUs (AMD EPYC), summing to 3.0 min.", "Our DFT code, r²SCAN+rVV10 single point, 27 runs: from 10 s (8 atoms, 128 k-points) to 47 s (16 atoms, 64 k-points) on 16 vCPUs, summing to 13 min.", "Our DFT code, r²SCAN DFPT permittivity and Born charges with their ground state (4 atoms, 100 k-points, 240-point k-mesh for the field's response in a reduced basis, 1,920-point k-mesh for the sum of the electric susceptibility): 4.1 min on 4 vCPUs (AMD EPYC).", "phonopy, phonon spectrum and thermal properties from given force constants (4 atoms): 2 s on 4 vCPUs (Intel Xeon).", "phonopy, phonon density of states from given force constants (4 atoms): 2 s on 4 vCPUs (Intel Xeon).", "phonopy, phonon dispersion from given force constants (4 atoms): 1 s on 4 vCPUs (Intel Xeon).", "Together these used 4.0 vCPU-hours."]}}